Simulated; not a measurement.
{"formula": "CdSnP2", "space_group": "I-42d", "property": "core-level shift in X-ray photoemission", "of": {"line": "P 2p", "reference": "CoP, in space group 62"}, "method": {"name": "r²SCAN without spin–orbit coupling, with a core electron taken out of one atom in a supercell of 64 atoms, and the valence electrons relaxed (ΔSCF). Our own script subtracts the reference crystal's result", "program": "VASP 6.6.1, with our DFT code and pydefect 0.10.1 for a charged supercell's images", "known_error": "In our tests on 31 lines of mostly covalent crystals with a gap and no oxygen or halogen, it missed the measured shifts by 0.3 eV on average, usually too high, and by about 0.9 in diamond, AlN and ZnS, while in ionic oxides most shifts were about 1 eV too high."}, "notes": ["The hole leaves the supercell charged. The screening part includes a correction of +0.17 eV for its periodic images, with the electrons' permittivity of 10.4 to 10.5 that our DFT code gives in r²SCAN.", "Counted from the valence band's top, as the known error's measurements of such crystals are too, a shift tells as much of that top as of the atom's charge. Counted from the Fermi level, as most spectra are, the line would lie higher by up to that top's real distance from the conduction band. The top is r²SCAN's, whose error differs between kinds of state, so a small shift between two crystals with unlike tops may be the functional's.", "A positive shift is a higher binding energy than the reference's. The initial-state part is from the level's depth in the ground state, and the screening part is positive where the hole is screened less well than in the reference. Satellites, vibrations and surfaces are left out.", "The level's depth is from the crystal's own cell, and the screening part from two runs of the supercell with the same settings, with the hole and without. There the hole's atom is a species of its own, and the others may have softer PAW files.", "The reference was calculated at its measured structure."], "caution": "The crystal's structure or ground state is in some doubt; see the notes after the results.", "values": {"binding_energy_from_the_valence_band_top_eV": 127.89, "binding_energy_shift_eV": -1.61, "initial_state_part_eV": -1.89, "screening_part_eV": 0.28, "counted_from": "the valence band's top", "reference_counted_from": "the Fermi level"}, "structure": {"cell": {"a": 5.911, "c": 11.551}, "sites": [["Cd", "4a", 0, 0, 0], ["Sn", "4b", 0, 0, 0.5], ["P", "8d", 0.2571, 0.25, 0.125]], "relaxed_in": "r²SCAN+rVV10", "starting_structure": "a calculated one from the Materials Project"}, "ground_state": {"method": "r²SCAN+rVV10", "program": "our DFT code", "energy_above_hull_meV_per_atom": 0, "magnetic_order": "none"}, "notes_on_the_results": {"notes": ["The remaining notes are on the crystal's structure and ground state.", "At its size, the gap in r²SCAN+rVV10 is typically 20 to 40% too narrow, by our tests, and can be under half the real one."]}, "run_times": {"this_property": ["Our DFT code, r²SCAN DFPT permittivity and Born charges with their ground state (8 atoms, 147 k-points, 256-point k-mesh for the field's response in a reduced basis): 88 s on 16 vCPUs (AMD EPYC).", "pydefect, image-charge correction: 3 s on 4 vCPUs (AMD EPYC).", "Its runs, timed or not, include those on its reference."]}}